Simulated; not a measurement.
{"formula": "Ag2ZnSnS4", "space_group": "I-4", "property": "point defect", "of": {"defect": "S vacancy"}, "method": {"name": "HSE06 supercell at one k-point, with the atoms held where r²SCAN left them after a search in PBEsol, and corrected for its size", "program": "VASP 6.6.1, with our DFT code for the band gap and the permittivities, and pydefect 0.10.1 for the correction", "known_error": "Seven anion vacancies' levels were 0.5 eV from measured ones on average."}, "notes": ["Charges from +2 to 0 were calculated, in a supercell of 48 atoms whose images lie 10.7 Å apart. There, at one mean-value k-point, away from Γ, VASP relaxed seven defect structures with PBEsol, and then, with r²SCAN, the best at each charge that the defect held. A relaxation stops, often at its first step in the second functional, once it is predicted to gain under 4 meV more in the first or 8 meV in the second, and that gain is counted. One that runs out of steps may have up to 50 meV left. The size correction (after Kumagai and Oba) uses a static permittivity of 9.5 to 9.9 by axis.", "VASP then ran HSE06 on three of the defect's structures and on the perfect cell, with the atoms held. Those are the states that were stable in r²SCAN or might become so, and the hybrid hasn't tested any other charge. The valence-band top is the perfect cell's highest level, moved by r²SCAN's step from its k-point to the true top, and the gap of 1.6 eV is HSE06's by our DFT code. These values leave out spin–orbit coupling, which hardly changes the ground state's gap.", "Only the nearest neighbours are listed, so longer bonds may be left out.", "The remaining notes are on the crystal's structure and ground state.", "r²SCAN puts Cu's and Ag's filled d levels too high, so such a compound's gap is typically 0.6 to 1.1 eV too narrow, and can close."], "caution": "Some of these results are doubtful; see the notes after them.", "values": {"host_band_gap_eV": 1.63, "stable_charges": [2, 0], "further_charges_may_be_stable": true, "transition_levels": [{"charges": "+2/0", "above_valence_band_eV": 0.36, "below_conduction_band_eV": 1.28}]}, "structure": {"cell": {"a": 5.818, "c": 10.861}, "sites": [["Ag", "2a", 0, 0, 0], ["Ag", "2c", 0, 0.5, 0.25], ["Zn", "2b", 0, 0, 0.5], ["Sn", "2d", 0, 0.5, 0.75], ["S", "8g", 0.2238, 0.2448, 0.6213]], "relaxed_in": "r²SCAN", "starting_structure": "a calculated one from the Alexandria database"}, "ground_state": {"method": "r²SCAN", "program": "our DFT code", "energy_above_hull_meV_per_atom": 0, "magnetic_order": "none"}, "notes_on_the_results": {"notes": ["As the Fermi level rises through the gap, the defect's charge goes from +2 to 0. (+2/0) lies 0.36 eV above the valence-band top and 1.28 eV below the conduction-band bottom. It takes more than one electron at once (negative U), and there the charge +1 lies 0.38 eV higher. No negative state was found to be stable in the gap.", "Counting from the valence-band top, the study from r²SCAN's energies, in the same gap, has (+2/0) at 0.33 eV.", "At a charge of +2, one Sn atom nearby moves 1.0 Å away from the site, and then has 3 S at 2.37 Å. At a charge of 0, its nearest Zn (at first 2.34 Å away) moves about 0.6 Å outwards, its nearest Sn (at first 2.42 Å away) moves about 0.6 Å inwards, and its 2 nearest Ag (at first 2.56 Å away) move about 0.55 Å outwards.", "No run was made at a negative charge, since the search stops where PBEsol shows no level of the defect's own for more electrons, so such a state isn't ruled out."]}, "run_times": {"this_property": ["Our DFT code, r²SCAN single point (8 atoms, 4×4×4 k-mesh): 9 s on 4 vCPUs (AMD EPYC).", "Our DFT code, HSE06 single point with band energies (8 atoms, 75 k-points, bands at 1 k-point): 49 s on 16 vCPUs (AMD EPYC).", "Our DFT code, r²SCAN single point with band energies (8 atoms, 5×5×5 k-mesh, bands at 4 k-points): 9 s on 4 vCPUs (AMD EPYC).", "Our DFT code, r²SCAN DFPT Γ-point phonons, permittivity and Born charges with their ground state (8 atoms, 128 k-points, 432-point k-mesh for the density and further k-points of its own for the field's response): 92 s on 16 vCPUs (AMD EPYC).", "pydefect, finite-size charge corrections, 8 runs: 2 to 3 s each on 4 vCPUs, summing to 18 s.", "Its runs, timed or not, include those on the perfect crystal, and the semilocal search for the defect's structures."]}}